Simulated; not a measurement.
{"formula": "CeAc2NiO6", "space_group": "C2/m", "property": "refractive index and optical absorption", "method": {"name": "r²SCAN+U by independent particles, moved to HSE06's gap, without excitons, local fields, phonons or spin–orbit coupling", "program": "dft", "known_error": "We have no test on magnets, and in our tests on 54 other crystals with direct gaps over 1.2 eV, it missed the refractive index measured below the gap by 3% on average."}, "notes": ["In a magnet one shift for all transitions is crude, and those within an ion's own shell, which colour many such crystals, are missing. r²SCAN+U misplaces the f levels of Ce, so the transitions from or to them are unreliable.", "Spin–orbit coupling, which is left out, narrows the band gap by an estimated 0.07 eV, and may move the onsets by as much.", "The onsets share the error of HSE06's gap. In our tests on 44 magnetic insulators of 3d metals, HSE06 missed the measured gap, mostly an edge of absorption, by 0.7 eV on average, and was usually too wide.", "The remaining notes are on the crystal's structure and ground state.", "In our tests on oxides of divalent Mn or Ni, the gap in r²SCAN with a U was mostly too narrow, by up to 1.8 eV.", "r²SCAN+U can choose the wrong magnetic order, or give one to a crystal that really has none."], "values": {"refractive_index_at_long_wavelengths": 2.1, "electronic_permittivity": 4.4, "refractive_index_at_589_nm": 2.15, "refractive_index_at_589_nm_by_polarisation": {"along b": 2.12, "at 7° from a": 2.14, "nearly perpendicular to the ab plane": 2.18}, "birefringence_at_long_wavelengths": 0.051, "birefringence_at_589_nm": 0.055, "abbe_number": 30, "onset_of_direct_absorption_at_1_per_μm_eV": 4.06, "onset_above_band_gap_eV": 0.57, "onset_of_direct_absorption_at_10_per_μm_eV": 4.47, "direct_absorption_at_589_nm_per_μm": 0, "efficiency_of_an_ideal_solar_cell_0.5_μm_thick_by_direct_absorption_percent": 0.1}, "structure": {"cell": {"a": 10.181, "b": 5.833, "c": 5.994, "beta": 123.82}, "sites": [["Ce", "2a", 0, 0, 0], ["Ni", "2d", 0, 0.5, 0.5], ["Ac", "4i", 0.2435, 0, 0.7257], ["O", "4i", 0.2555, 0, 0.1539], ["O", "8j", 0.0594, 0.2544, 0.3204]], "relaxed_in": "r²SCAN+U (U = 1 eV on Ce and 2.4 eV on Ni)", "starting_structure": "a calculated one from the Alexandria database"}, "ground_state": {"method": "r²SCAN+U", "program": "dft", "energy_above_hull_meV_per_atom": 92, "magnetic_order": "antiferromagnetic"}, "notes_on_the_results": {"notes": ["Every transition is moved up by 1.46 eV, which makes the least direct gap 3.51 eV, as in HSE06. That is also its band gap, to within 0.02 eV.", "The transition across r²SCAN+U's least direct gap is forbidden or nearly so: its Kane energy 2|p|²/m is under 0.01 eV. No transition at that point up to 3.0 eV higher has a mean Kane energy of 1 eV.", "Direct absorption that is under 1 per μm, but can still matter in a thick piece, begins at the least direct gap of 3.51 eV.", "Some polarisation reaches 1 per μm at 4.00 eV, and at 4.15 eV all of them do, a spread of 0.16 eV. The first polarisation lies along b and the last perpendicular to the bc plane, 90° apart.", "Up to 11 eV, the mean ε₂, smoothed by 0.1 eV, has peaks of 2.5 at 6.8 eV and 6.4 at 8.9 eV."]}, "run_times": {"this_property": ["HSE06 single point with band energies (20 atoms, 24 k-points, bands at 6 k-points, spin-polarised): 7.9 min on 32 vCPUs (Intel Xeon).", "r²SCAN+U single point with independent-particle optics, 2 runs (20 atoms, 140 k-points, spin-polarised): 68 s (1 k-point for the optics, 112 empty bands) and 18 min (145 empty bands, k·p interpolation between the k-points) on 16 vCPUs.", "Together these used 9.3 vCPU-hours."]}}